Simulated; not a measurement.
{"formula": "RbNbO3", "space_group": "P4mm", "property": "refractive index and optical absorption", "method": {"name": "r²SCAN by independent particles, moved to HSE06's gap, without excitons, local fields, phonons or spin–orbit coupling", "program": "dft", "known_error": "In our tests on 54 crystals with direct gaps over 1.2 eV, it missed the refractive index measured below the gap by 3% on average, while Abbe numbers were about a quarter too high, and absorption near the edge was often only half the measured."}, "notes": ["The onsets share the error of HSE06's gap. In our tests on 25 oxides of early transition metals to which it gave 2 to 4 eV, HSE06 missed the measured gap, mostly an edge of absorption, by 0.4 eV on average, and was usually too wide.", "The remaining notes are on the crystal's structure and ground state.", "The measured crystal that matches it was made under high pressure, and may be only metastable at normal pressure.", "A real form can lie above another if it is made at high pressure or temperature. DFT can also misrank two forms, as r²SCAN puts rutile above anatase, and hcp Co above bcc.", "The gap in r²SCAN is typically 20 to 30% too narrow, by our tests."], "caution": "The crystal's structure or ground state is in some doubt; see the notes after the results.", "values": {"refractive_index_at_long_wavelengths": 1.96, "electronic_permittivity": 3.85, "refractive_index_at_589_nm": 2.02, "refractive_index_at_589_nm_by_polarisation": {"across c": 2.05, "along c": 1.95}, "birefringence_at_long_wavelengths": 0.072, "birefringence_at_589_nm": 0.101, "abbe_number": 24, "onset_of_direct_absorption_at_1_per_μm_eV": 4.07, "onset_above_band_gap_eV": 1.01, "onset_of_direct_absorption_at_10_per_μm_eV": 4.13, "direct_absorption_at_589_nm_per_μm": 0, "efficiency_of_an_ideal_solar_cell_0.5_μm_thick_by_direct_absorption_percent": 0.0}, "structure": {"cell": {"a": 3.837, "c": 5.506}, "sites": [["Rb", "1a", 0, 0, 0], ["Nb", "1b", 0.5, 0.5, 0.5083], ["O", "1b", 0.5, 0.5, 0.1854], ["O", "2c", 0.5, 0, 0.5974]], "relaxed_in": "r²SCAN", "starting_structure": "a measured one from the Crystallography Open Database"}, "ground_state": {"method": "r²SCAN", "program": "dft", "energy_above_hull_meV_per_atom": 19, "magnetic_order": "none"}, "notes_on_the_results": {"notes": ["Every transition is moved up by 0.97 eV, which makes the least direct gap 4.07 eV, as in HSE06. The band gap in HSE06 is 3.06 eV, and without phonons nothing is absorbed between the two.", "The transition across r²SCAN's least direct gap, at Z, is allowed: its Kane energy 2|p|²/m is 4.01 eV, as a mean over polarisations (6.0 across c and 0.00 along c). That is summed over the 2 transitions within about 0.03 eV of the lowest.", "Some polarisation reaches 1 per μm at 4.07 eV, and at 6.02 eV all of them do, a spread of 1.95 eV. By axis, it is first reached at 4.07 eV across c and 6.02 eV along c.", "Up to 11 eV, the mean ε₂, smoothed by 0.1 eV, has peaks of 2.2 at 5.5 eV, 6.4 at 6.8 eV, 5.5 at 7.8 eV and 4.1 at 10.1 eV.", "Sunlight (AM1.5G) offers 1.5 mA/cm² above the band gap of 3.06 eV, of which a film 500 nm thick on a mirror, with no reflection at its front, absorbs 0.0 by direct transitions. With only the radiative loss of a perfect absorber with that gap, a film's efficiency would be 0.0%. With so indirect a gap a real film also absorbs with a phonon's help, as silicon does, and could be far more efficient.", "The remaining notes are on the crystal's structure and ground state.", "The crystal's relaxation moved far from the starting structure.", "Its volume ends 17% larger and its cell's c ends 28% longer than in the measured structure from which it began, which is beyond the usual error.", "The crystal lies 19 meV per atom above another structure of this formula, a measured one (COD 1530739) in space group P-1."]}, "run_times": {"this_property": ["HSE06 single point with band energies (5 atoms, 108 k-points, bands at 2 k-points): 9 s on 16 vCPUs (AMD EPYC).", "r²SCAN single point with independent-particle optics (5 atoms, 192 k-points, 48-point k-mesh for the optics, 43 bands, k·p interpolation between the k-points): 16 s on 4 vCPUs (AMD EPYC).", "r²SCAN single point with independent-particle optics (5 atoms, 192 k-points, 1 k-point for the optics, 15 empty bands): 6 s on 4 vCPUs (AMD EPYC).", "Together these used 3.9 vCPU-minutes."]}}